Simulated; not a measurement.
{"formula": "Y3CoSi2", "space_group": "Pnma", "property": "relaxed structure and formation energy", "method": {"name": "r²SCAN", "program": "dft", "known_error": "On magnetic metals in our tests, it missed measured formation enthalpies by 0.08 eV per atom and volumes by 2% on average. Its competing phases and elements may have used any of our builds. Put on one zero, their energies agreed within 0.13 meV per atom in nine of ten, but about one magnetic run in fifty ended in another state."}, "notes": ["A learned potential took the relaxation's first steps, and DFT finished it. No distortion of lower symmetry was looked for, except any that an order of spins or orbitals brings, so the crystal may be unstable against one.", "The hull is built from a list of measured and predicted phases of these elements, in the same method. Most of those were relaxed by a learned potential and then loosely by DFT, which in a few left the potential's cell as it was.", "In our tests the cohesive energies of 22 transition metals missed by 0.4 eV per atom on average, and a compound carries its elements' errors in proportion.", "The states at the Fermi level are averaged over about 0.1 eV.", "A label such as Y1 counts that element's sites, in the structure's order.", "The formation energy is relative to hcp Y (ferromagnetic in r²SCAN, unlike the real metal; the moments lower that metal by about 40 meV per Y atom), ferromagnetic fcc Co (lower in r²SCAN than its usual form) and diamond Si.", "Our list of phases has no other structure of this formula, so none was compared.", "r²SCAN puts the magnetic metals Cr, Fe and Co too low in energy beside many of their compounds, so one that has been made can seem unstable, most of all where that element is among its competing phases. In our tests, the formation energies of CoSb, Co₂P, Zr₂Co, HfCo₂, FeGe, FeSi and Cr₃Si lay about 0.1 to 0.2 eV per atom above measured ones, but those of Pt's alloys with Cr or Fe (CrPt₃, FePt, FePt₃ and Fe₃Pt) lay about as far below.", "r²SCAN can give a metal moments that are too large, or that the real one lacks, and can choose the wrong order."], "values": {"formation_energy_eV_per_atom": -0.696, "energy_above_hull_meV_per_atom": 13, "cohesive_energy_eV_per_atom": 5.1, "band_gap_eV": 0.0, "states_at_fermi_level_per_eV_per_atom": 0.5, "unenhanced_sommerfeld_coefficient_mJ_per_K2_per_mol_of_atoms": 1.17, "density_g_per_cm3": 4.83, "volume_Å3_per_atom": 21.88, "magnetic_order": "ferrimagnetic", "kind_of_order_is_decided_in_this_method": true, "net_moment_μB_per_formula_unit": 0.1, "dimensions_of_bonding": 3, "is_polar": false, "nearest_neighbours_Å": {"Co–Si": 2.39, "Y–Co": 2.79, "Y–Si": 2.92}, "neighbours": {"Y1": "1 Co at 2.79 Å, 5 Si (2 at 2.99, 2 at 3.01 and 1 at 3.22 Å) and 7 Y at 3.68 to 3.86 Å", "Y2": "2 Co at 2.79 Å, 4 Si (1 at 2.92, 2 at 2.95 and 1 at 3.04 Å) and 3 Y (1 at 3.49 and 2 at 3.60 Å)", "Y3": "5 Si (1 at 2.93, 2 at 3.00 and 2 at 3.02 Å), 3 Co (1 at 2.93 and 2 at 3.06 Å) and 6 Y at 3.49 to 3.73 Å", "Co": "3 Si (2 at 2.39 and 1 at 2.42 Å) and 6 Y (3 at 2.79, 1 at 2.93 and 2 at 3.06 Å)", "Si1": "1 Co at 2.42 Å and 7 Y at 2.95 to 3.22 Å [1 more Y at 3.66 Å]", "Si2": "2 Co at 2.39 Å (118° apart) and 7 Y at 2.92 to 3.04 Å"}, "lowest_mixture_of_other_formulas": [{"formula": "Y5Si3", "space_group": "P6_3/mcm", "share_of_atoms": 0.587, "formation_energy_eV_per_atom": -0.784, "structure_is_from": "the Materials Project"}, {"formula": "YCoSi", "space_group": "P4/nmm", "share_of_atoms": 0.34, "formation_energy_eV_per_atom": -0.702, "structure_is_by_analogy": true}, {"formula": "Y3Co8", "space_group": "Im-3m", "share_of_atoms": 0.073, "formation_energy_eV_per_atom": -0.14, "structure_is_by_analogy": true}], "energy_above_that_mixture_meV_per_atom": 13}, "structure": {"cell": {"a": 11.327, "b": 4.104, "c": 11.295}, "sites": [["Y", "4c", 0.0611, 0.25, 0.1207], ["Y", "4c", 0.2131, 0.25, 0.8015], ["Y", "4c", 0.3842, 0.25, 0.0582], ["Co", "4c", 0.1292, 0.25, 0.3578], ["Si", "4c", 0.2985, 0.25, 0.4889], ["Si", "4c", 0.4703, 0.25, 0.8137]], "relaxed_in": "r²SCAN", "before_relaxation": {"source": "a calculated one from the Alexandria database", "space_group": "Pnma", "cell": {"a": 11.376, "b": 4.102, "c": 11.181}, "sites": [["Y", "4c", 0.0583, 0.25, 0.1259], ["Y", "4c", 0.2164, 0.25, 0.8002], ["Y", "4c", 0.3826, 0.25, 0.0584], ["Co", "4c", 0.1309, 0.25, 0.3639], ["Si", "4c", 0.3013, 0.25, 0.4921], ["Si", "4c", 0.4734, 0.25, 0.8158]]}}, "notes_on_the_results": {"notes": ["The relaxed crystal is itself among the listed phases, one from Alexandria."]}, "run_times": {"relaxation_and_ground_state": ["The learned potential PET-OMat, first guess at the structure, which DFT may not use (24 atoms): 7 s on 4 vCPUs (Intel Xeon).", "r²SCAN single point, 9 runs: from 18 s (24 atoms, 90 k-points, light settings) to 4.2 min (24 atoms, 96 k-points, spin-polarised, light settings) on 4 vCPUs, summing to 15 min.", "r²SCAN single point, 4 runs (spin-polarised): from 33 s (24 atoms, 90 k-points, light settings) to 2.2 min (48 atoms, 48 k-points, light settings) on 16 vCPUs, summing to 4.3 min.", "r²SCAN single point, 4 runs (spin-polarised, light settings): from 3 s (24 atoms, 90 k-points) to 7 s (96 atoms, 24 k-points) on one H100 GPU, summing to 18 s.", "r²SCAN relaxation (24 atoms, 84 k-points, spin-polarised, 8 steps): 5.1 min on 4 vCPUs (Intel Xeon 6975P-C).", "r²SCAN relaxation (24 atoms, 84 k-points, spin-polarised, 6 steps): 62 s on 16 vCPUs (AMD EPYC).", "r²SCAN single point (48 atoms, 54 k-points, spin-polarised, light settings): 15 min on 16 vCPUs (AMD EPYC).", "r²SCAN single point with band energies (24 atoms, 192 k-points, bands at 111 k-points, spin-polarised): 90 s on 16 vCPUs (AMD EPYC).", "Together these used 7.1 vCPU-hours and 18 s of an H100."]}}